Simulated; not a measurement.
{"formula": "HfHTeBr", "space_group": "R3m", "property": "spin–orbit splittings at the band edges", "method": {"name": "r²SCAN with spin–orbit coupling", "program": "dft", "known_error": "In our tests on 11 semiconductors with no atom heavier than tellurium, r²SCAN's split-off energies were typically 5% under the measured ones (in Carrier and Wei, arXiv:cond-mat/0403409), while its gaps are usually too narrow, and its spin splittings have had only one test against measurement (Sakano et al., arXiv:1205.3005)."}, "notes": ["The bands, and so the gap, were made self-consistent with spin–orbit coupling, with no atom moved.", "Coordinates of k are in the reciprocal axes of the conventional cell.", "The remaining notes are on the crystal's structure and ground state.", "The gap in r²SCAN+rVV10 is typically 20 to 30% too narrow, by our tests.", "With spin–orbit coupling a gap in r²SCAN+rVV10 is usually too narrow, so it needn't be nearer the real one than the gap without."], "structure": {"cell": {"a": 3.649, "c": 21.648}, "sites": [["Hf", "3a", 0, 0, 0], ["H", "3a", 0, 0, 0.3349], ["Te", "3a", 0, 0, 0.577], ["Br", "3a", 0, 0, 0.7533]], "relaxed_in": "r²SCAN+rVV10", "starting_structure": "a calculated one from the Alexandria database"}, "values": {"r²SCAN_gap_without_the_coupling_eV": 1.79, "r²SCAN_gap_with_the_coupling_eV": 1.55, "valence_top_at": "near k = (0.08, 0, 1.33)", "conduction_bottom_at": "near k = (0.22, 0, 0.08)", "valence_spin_splitting_meV": 470, "conduction_spin_splitting_meV": 83}, "ground_state": {"method": "r²SCAN+rVV10", "program": "dft", "energy_above_hull_meV_per_atom": 0, "magnetic_order": "none"}, "notes_on_the_results": {"notes": ["Without the coupling, neither edge is a threefold level that lies clear of the other bands, so no split-off energy is given.", "Spins at the valence edge: the next level's spin isn't opposed to the edge's. The edge and the nearest level with an opposed spin lie 472 meV apart. The edge lies 0.173 Å⁻¹ from the zone-boundary point k = (0, 0, 1.5), where time reversal makes them meet, and 358 meV higher than the band there. The mean of the two branches is higher at the edge too, and without the coupling the edge already lies 0.16 Å⁻¹ from that point. So it has been moved by something besides the splitting, and no linear coefficient describes it. Close to that point the band's branches part by 2αk, with α of 0.52 eV Å across [0 0 1] and next to nothing along it, which doesn't count as the edge's.", "Spins at the conduction edge: the band's two branches lie 83 meV apart. The edge is a valley away from the k-points at which time reversal makes them meet, so it has no linear coefficient. Of such points the band comes nearest to the edge at the zone-boundary point k = (0, 0, 1.5), 297 meV higher, near which its branches part by 2αk, with α of 0.16 eV Å across [0 0 1] and next to nothing along it."]}, "run_times": {"this_property": ["r²SCAN single point, 2 runs (4 atoms): 10 s (128 k-points) and 13 s (500 k-points) on 4 vCPUs (Intel Xeon).", "r²SCAN single point with band energies, 3 runs (4 atoms, 128 k-points): from 9 s (bands at 31 k-points) to 16 s (bands at 96 k-points) on 4 vCPUs (Intel Xeon), summing to 39 s.", "r²SCAN+SOC single point with band energies (4 atoms, 128 k-points, with a search for the band edges over many further k-points): 40 s on 4 vCPUs (Intel Xeon).", "Together these used 6.8 vCPU-minutes."]}}